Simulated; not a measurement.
{"formula": "Fr3VBr6", "space_group": "R-3c", "property": "orbital make-up of the electronic states", "method": {"name": "r²SCAN+U+rVV10 (U = 1 eV on V), with Löwdin's projections of the states", "program": "our DFT code", "known_error": "In our tests on eleven compounds of Cr to Ni, VASP's U, which acts on other orbitals than our DFT code's, gave the d states 1 to 9 points more of the valence edge, in one made the lowest empty state another band's, and moved the d states' centre up by up to 0.4 eV and the anion's p down by up to 0.6 in the five where those were compared, while another choice of orbitals often changes a share by 10 to 60% of itself."}, "notes": ["Our DFT code projects the states on free atoms' orbitals, made orthogonal by Löwdin's method, and our own script averages over energy, so counts and shares are approximate.", "A shell's centre is the mean energy of the middle 80% of its filled states, over all its element's atoms, and its marks are the means around their 10% and 90% points. Its count includes its share of the bonds, so a formally empty shell has one too.", "Energies are from the valence-band top, and states are counted down to −17 eV. A shell may have gaps between its marks, so its centre is a mean and needn't be a level. Weight in a distant band can pull a mark far out, and the centre too.", "The U lowers the filled states of the shell that it acts on and raises the empty ones, so these figures depend on its size.", "The shares of the highest filled and the lowest empty state are means over any states that are degenerate with them. Those within 0.3 eV can differ, since a flatter band nearby can outweigh that state.", "The rest of the states lies in shells that aren't named, such as most elements' outer s, or in no orbital, as between the atoms. Most metals' empty p shells aren't projected on, so their neighbours' counts and shares take in part of that weight.", "These states are calculated without spin–orbit coupling, which would split Br 4p.", "The remaining notes are on the crystal's structure and ground state.", "Nearly all the compounds of Fr from which the hull is built are copies of like elements' compounds, so a missing competing phase is likelier than usual.", "In our tests on five chlorides and bromides, the gap in r²SCAN with a U was up to 1.5 eV too narrow.", "r²SCAN+U+rVV10 can choose the wrong magnetic order, or give one to a crystal that really has none."], "caution": "The crystal's structure or ground state is in some doubt; see the notes after the results.", "structure": {"cell": {"a": 13.278, "c": 16.667}, "sites": [["Fr", "18e", 0.3501, 0, 0.25], ["V", "6b", 0, 0, 0], ["Br", "36f", 0.01, 0.1622, 0.4098]], "relaxed_in": "r²SCAN+U+rVV10 (U = 1 eV on V)", "starting_structure": "a guess, made by putting other elements into another crystal's structure, with its cell estimated from like compounds, by learned potentials and a fit to DFT's volumes"}, "values": {"filled_shells": {"V 3d": {"electrons_per_atom": 3.4, "centre_eV": -1.51, "lower_mark_eV": -3.1, "upper_mark_eV": 0.0}, "Br 4p": {"electrons_per_atom": 5.6, "centre_eV": -1.42, "lower_mark_eV": -2.7, "upper_mark_eV": -0.5}}, "shares_within_0.3_eV_of_the_valence_band_top_percent": {"V 3d": 58, "Br 4p": 40, "the rest": 3}, "shares_within_0.3_eV_of_the_conduction_band_bottom_percent": {"V 3d": 86, "Br 4p": 13, "the rest": 2}, "shares_of_the_highest_filled_state_percent": {"V 3d": 55, "Br 4p": 43, "the rest": 2}, "shares_of_the_lowest_empty_state_percent": {"V 3d": 87, "Br 4p": 12, "the rest": 2}, "other_spins_edge_below_the_valence_band_top_eV": 0.32, "other_spins_edge_above_the_conduction_band_bottom_eV": 1.24, "top_and_bottom_have_opposite_spins": false}, "ground_state": {"method": "r²SCAN+U+rVV10", "program": "our DFT code", "energy_above_hull_meV_per_atom": 48, "magnetic_order": "ferromagnetic", "kind_of_order_is_decided_in_this_method": false}, "notes_on_the_results": {"notes": ["The remaining notes are on the crystal's structure and ground state.", "The magnetic order is undecided, since the lowest states are too close to rank with confidence. The spins lie 8.2 Å or more apart and hardly couple, so they would be paramagnetic at all but the lowest temperatures.", "The electrons with a U may settle in several states, and this is the lowest that a search found in this cell."]}, "run_times": {"this_property": ["Our DFT code, r²SCAN+U+rVV10 single point with density of states (20 atoms, 3×3×3 k-mesh, 6×6×6 k-mesh for the density of states, spin-polarised): 2.1 min on 16 vCPUs (Intel Xeon)."]}}